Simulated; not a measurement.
{"formula": "Ba2Ni5Zn12", "space_group": "R-3m", "property": "optical response and colour of a metal", "method": {"name": "r²SCAN", "program": "dft", "known_error": "In our tests on 21 metals, its reflectance near 633 nm missed the measured one by 4 percentage points in the median, but by 19 to 28 in copper, TiN and AuAl₂, and in an earlier test by 38 in VN."}, "notes": ["The spectrum is that of independent particles, without local fields or spin–orbit coupling. The free electrons' damping isn't calculated, but taken as 0.1 eV. The transitions between bands are smeared by 0.1 eV, and their lifetimes, which would smooth peaks and dips, are left out.", "A reflectance is a flat surface's at normal incidence, and the colour is that of its mirror reflection in daylight. They and ε are means over polarisations. The film is free-standing and has that mean ε, and the sunlight is AM1.5G. The sphere is far smaller than the wavelength, and a value for a range is a mean over photon energy. The dip is the lowest clear local minimum from 390 to 750 nm, and its place is only rough.", "The lowest plasmon is taken as the first energy at which ε₁ rises through zero with an ε₂ under 2, or under 5 if that zero is sharp. The strongest peak of energy loss can lie far higher. Over 8 eV ε₁ often grazes zero, so the plasmon can be many eV wide, and another zero could have counted. Its energy hasn't been tested against measurement."], "values": {"unscreened_plasma_energy_of_free_electrons_eV": 3.15, "least_unscreened_plasma_energy_over_polarisations_eV": 2.95, "polarisation_of_plasmon_and_onset": "along c", "lowest_plasmon_eV": 11.68, "interband_onset_eV": null, "reflectance_percent": {"450 nm": 53, "550 nm": 54, "633 nm": 55, "650 nm": 55}, "permittivity_at_633_nm": {"ε1": -2.1, "ε2": 19}, "dip_in_reflectance": {"wavelength_nm": 480, "reflectance_percent": 52}, "interband_ε2": {"0.5 eV": 94, "0.75 eV": 52, "1 eV": 33, "1.25 eV": 27, "1.5 eV": 21, "2 eV": 19, "3 eV": 16, "5 eV": 5.4}, "plasmonic_quality_−ε1/ε2_at_633_nm": 0.11, "colour_CIELAB": {"L*": 78, "a*": 1, "b*": 1, "C*": 1}, "sunlight_absorbed_by_an_opaque_piece_percent": 39, "daylight_through_a_10_nm_film_percent": 25, "width_of_hyperbolic_range_eV": 0.0, "absorption_of_a_small_sphere_in_water_um2_per_um3": {"400 to 700 nm": 15, "700 to 1350 nm": 5.8}, "mean_interband_ε2_from_800_to_2500_nm": 41}, "structure": {"cell": {"a": 9.154, "c": 12.566}, "sites": [["Ba", "6c", 0, 0, 0.3633], ["Ni", "6c", 0, 0, 0.0962], ["Ni", "9d", 0.5, 0, 0.5], ["Zn", "18f", 0.2753, 0, 0], ["Zn", "18h", 0.1411, 0.8589, 0.1844]], "relaxed_in": "r²SCAN", "starting_structure": "a calculated one from the Alexandria database"}, "ground_state": {"method": "r²SCAN", "program": "dft", "energy_above_hull_meV_per_atom": 83, "magnetic_order": "none"}, "notes_on_the_results": {"notes": ["The free electrons' plasma energy is 3.15 eV (3.0 across c and 3.5 along c). The plasmon is given for light polarised along c, where the crystal conducts best. With the transitions between bands, the lowest plasmon lies at 11.68 eV, where that polarisation's ε₁ rises through zero and ε₂, with the free electrons' part, is 0.96.", "For light polarised along c, the ε₂ of the transitions between bands is already over 1 at 0.3 eV, the lowest energy that is looked at, so no onset is given. A clear window, in which it stays under 1 just above the plasmon, is looked for only where the plasmon lies under 5 eV.", "The absorption of a small sphere of it in water has no strong, clear peak between 0.5 and 5 eV, but rises to 97 μm² per μm³ by 5 eV. The sphere's plasmon needs ε₁ near −3.5 and a small ε₂."]}, "run_times": {"this_property": ["r²SCAN single point with independent-particle optics (19 atoms, 200 k-points, 256 bands, k·p interpolation between the k-points): 3.9 min on 4 vCPUs (Intel Xeon)."]}}